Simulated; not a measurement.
{"series": "Ions by the loss of OH from MCl(OH)2, in the gas", "what_changes": "the central atom, M", "about": "These values are gathered from the members' own records, and the series may have further members that aren't given here. A pair of members is compared in the methods that have both. The methods disagree on it if two put it in opposite orders, each by more than any stated margin, and it's otherwise too close to tell if one is within that margin. Signs are counted likewise. A percentage is null where the mean size is within the margin. Agreement between methods doesn't show that they're right.", "quantities": [{"quantity": "the threshold at 0 K of dissociative attachment, with the electron on what is lost, in eV", "methods_and_checks": ["A threshold is the least energy that an electron has to bring for the parts at rest, with no barrier or resonance calculated, and a negative one means that the step gives out energy. Single points in PySCF, in a triple-zeta basis with diffuse functions (quadruple zeta for CCSD(T)), on ωB97X-D3(BJ) structures, with a shared spin–orbit shift and, unless the value is vertical, zero-point energy. A member may never have been made. Each ion has the lowest form that any start reached. Other isomers weren't searched for, and may lie lower. Thresholds of attachment aren't checked against measurements."], "members": [{"member": "e⁻ + TiCl(OH)2 → TiCl(OH) + OH⁻", "ωB97M-V": 3.28, "PBE0-D3(BJ)": 3.34, "r²SCAN-D4": 3.47, "B2GP-PLYP-D3(BJ)": 3.29, "CCSD(T)": 3.42}, {"member": "e⁻ + ZrCl(OH)2 → ZrCl(OH) + OH⁻", "note": "The singlet of ZrCl(OH) lies too close to its triplet to be sure of its spin.", "ωB97M-V": 4.01, "PBE0-D3(BJ)": 3.96, "r²SCAN-D4": 3.96, "B2GP-PLYP-D3(BJ)": 3.99, "CCSD(T)": 3.99}, {"member": "e⁻ + HfCl(OH)2 → HfCl(OH) + OH⁻", "ωB97M-V": 3.73, "PBE0-D3(BJ)": 4.05, "r²SCAN-D4": 4.13, "B2GP-PLYP-D3(BJ)": 3.83, "CCSD(T)": 3.68}, {"member": "e⁻ + BCl(OH)2 → BCl(OH) + OH⁻", "ωB97M-V": 4.64, "PBE0-D3(BJ)": 4.54, "r²SCAN-D4": 4.42, "B2GP-PLYP-D3(BJ)": 4.49, "CCSD(T)": 4.51}, {"member": "e⁻ + AlCl(OH)2 → AlCl(OH) + OH⁻", "ωB97M-V": 3.8, "PBE0-D3(BJ)": 3.64, "r²SCAN-D4": 3.64, "B2GP-PLYP-D3(BJ)": 3.7, "CCSD(T)": 3.74}, {"member": "e⁻ + GaCl(OH)2 → GaCl(OH) + OH⁻", "ωB97M-V": 2.53, "PBE0-D3(BJ)": 2.54, "r²SCAN-D4": 2.5, "B2GP-PLYP-D3(BJ)": 2.56, "CCSD(T)": 2.62}, {"member": "e⁻ + InCl(OH)2 → InCl(OH) + OH⁻", "ωB97M-V": 1.8, "PBE0-D3(BJ)": 1.76, "r²SCAN-D4": 1.72, "B2GP-PLYP-D3(BJ)": 1.73, "CCSD(T)": 1.81}, {"member": "e⁻ + SiCl(OH)2 → SiCl(OH) + OH⁻", "ωB97M-V": 1.55, "PBE0-D3(BJ)": 1.89, "r²SCAN-D4": 2.03, "B2GP-PLYP-D3(BJ)": 1.71, "CCSD(T)": 1.65}, {"member": "e⁻ + GeCl(OH)2 → GeCl(OH) + OH⁻", "ωB97M-V": 0.3, "PBE0-D3(BJ)": 0.51, "r²SCAN-D4": 0.59, "B2GP-PLYP-D3(BJ)": 0.35, "CCSD(T)": 0.32}, {"member": "e⁻ + SnCl(OH)2 → SnCl(OH) + OH⁻", "ωB97M-V": 0.04, "PBE0-D3(BJ)": 0.18, "r²SCAN-D4": 0.26, "B2GP-PLYP-D3(BJ)": -0.05, "CCSD(T)": -0.02}], "agreement": {"margin": 0.05, "all methods": {"on_each_member's_sign": {"agree": 9, "disagree": 0, "too_close_to_tell": 1}, "on_each_pair's_order": {"agree": 42, "disagree": 3}}, "PBE0-D3(BJ) against ωB97M-V": {"on_each_member's_sign": {"agree": 9, "disagree": 0, "too_close_to_tell": 1}, "on_each_pair's_order": {"agree": 42, "disagree": 3}, "mean_difference": 0.073, "mean_absolute_difference_as_percent_of_the_mean_size": 5.6, "mean_absolute_difference_in_changes_between_members_as_percent_of_their_mean_size": 11.0}, "r²SCAN-D4 against ωB97M-V": {"on_each_member's_sign": {"agree": 9, "disagree": 0, "too_close_to_tell": 1}, "on_each_pair's_order": {"agree": 42, "disagree": 3}, "mean_difference": 0.104, "mean_absolute_difference_as_percent_of_the_mean_size": 8.3, "mean_absolute_difference_in_changes_between_members_as_percent_of_their_mean_size": 15.4}, "B2GP-PLYP-D3(BJ) against ωB97M-V": {"on_each_member's_sign": {"agree": 9, "disagree": 0, "too_close_to_tell": 1}, "on_each_pair's_order": {"agree": 43, "disagree": 1, "too_close_to_tell": 1}, "mean_difference": -0.008, "mean_absolute_difference_as_percent_of_the_mean_size": 3.0, "mean_absolute_difference_in_changes_between_members_as_percent_of_their_mean_size": 6.1}, "CCSD(T) against ωB97M-V": {"on_each_member's_sign": {"agree": 9, "disagree": 0, "too_close_to_tell": 1}, "on_each_pair's_order": {"agree": 45, "disagree": 0}, "mean_difference": 0.004, "mean_absolute_difference_as_percent_of_the_mean_size": 2.6, "mean_absolute_difference_in_changes_between_members_as_percent_of_their_mean_size": 5.3}}}, {"quantity": "the threshold at 0 K of dissociative ionisation, in eV", "methods_and_checks": ["A threshold is the least energy that an electron has to bring for the parts at rest, with no barrier or resonance calculated, and a negative one means that the step gives out energy. Single points in PySCF, in a triple-zeta basis with diffuse functions (quadruple zeta for CCSD(T)), on ωB97X-D3(BJ) structures, with a shared spin–orbit shift and, unless the value is vertical, zero-point energy. A member may never have been made. Each ion has the lowest form that any start reached. Other isomers weren't searched for, and may lie lower. The check that follows covers only the members that are marked as within it. On 16 measured thresholds of dissociative ionisation (of halomethanes, three hydrides and three carbonyls), ωB97M-V is off by a mean of 0.25 eV (2.1%), which passes the limit of 3% that was set beforehand, as do its trends."], "members": [{"member": "e⁻ + TiCl(OH)2 → TiCl(OH)⁺ + OH + 2 e⁻", "ωB97M-V": 12.4, "PBE0-D3(BJ)": 12.32, "r²SCAN-D4": 12.43, "B2GP-PLYP-D3(BJ)": 12.46, "CCSD(T)": 12.66}, {"member": "e⁻ + ZrCl(OH)2 → ZrCl(OH)⁺ + OH + 2 e⁻", "ωB97M-V": 12.35, "PBE0-D3(BJ)": 12.23, "r²SCAN-D4": 12.25, "B2GP-PLYP-D3(BJ)": 12.42, "CCSD(T)": 12.49}, {"member": "e⁻ + HfCl(OH)2 → HfCl(OH)⁺ + OH + 2 e⁻", "ωB97M-V": 12.62, "PBE0-D3(BJ)": 12.47, "r²SCAN-D4": 12.58, "B2GP-PLYP-D3(BJ)": 12.61, "CCSD(T)": 12.69}, {"member": "e⁻ + BCl(OH)2 → BCl(OH)⁺ + OH + 2 e⁻", "ωB97M-V": 13.26, "PBE0-D3(BJ)": 13.27, "r²SCAN-D4": 13.24, "B2GP-PLYP-D3(BJ)": 13.25, "CCSD(T)": 13.37}, {"member": "e⁻ + AlCl(OH)2 → AlCl(OH)⁺ + OH + 2 e⁻", "ωB97M-V": 12.96, "PBE0-D3(BJ)": 12.89, "r²SCAN-D4": 12.96, "B2GP-PLYP-D3(BJ)": 12.97, "CCSD(T)": 13.07}, {"member": "e⁻ + GaCl(OH)2 → GaCl(OH)⁺ + OH + 2 e⁻", "ωB97M-V": 12.2, "PBE0-D3(BJ)": 12.12, "r²SCAN-D4": 12.23, "B2GP-PLYP-D3(BJ)": 12.23, "CCSD(T)": 12.36}, {"member": "e⁻ + InCl(OH)2 → InCl(OH)⁺ + OH + 2 e⁻", "ωB97M-V": 11.41, "PBE0-D3(BJ)": 11.28, "r²SCAN-D4": 11.37, "B2GP-PLYP-D3(BJ)": 11.4, "CCSD(T)": 11.51}, {"member": "e⁻ + SiCl(OH)2 → SiCl(OH)⁺ + OH + 2 e⁻", "ωB97M-V": 12.7, "PBE0-D3(BJ)": 12.74, "r²SCAN-D4": 12.77, "B2GP-PLYP-D3(BJ)": 12.76, "CCSD(T)": 12.87}, {"member": "e⁻ + GeCl(OH)2 → GeCl(OH)⁺ + OH + 2 e⁻", "ωB97M-V": 12.01, "PBE0-D3(BJ)": 11.97, "r²SCAN-D4": 12.03, "B2GP-PLYP-D3(BJ)": 12.04, "CCSD(T)": 12.14}, {"member": "e⁻ + SnCl(OH)2 → SnCl(OH)⁺ + OH + 2 e⁻", "ωB97M-V": 11.52, "PBE0-D3(BJ)": 11.41, "r²SCAN-D4": 11.48, "B2GP-PLYP-D3(BJ)": 11.49, "CCSD(T)": 11.61}], "agreement": {"margin": 0.05, "all methods": {"on_each_member's_sign": {"agree": 10, "disagree": 0}, "on_each_pair's_order": {"agree": 42, "disagree": 0, "too_close_to_tell": 3}}, "PBE0-D3(BJ) against ωB97M-V": {"on_each_member's_sign": {"agree": 10, "disagree": 0}, "on_each_pair's_order": {"agree": 44, "disagree": 0, "too_close_to_tell": 1}, "mean_difference": -0.073, "mean_absolute_difference_as_percent_of_the_mean_size": 0.7, "mean_absolute_difference_in_changes_between_members_as_percent_of_their_mean_size": 10.2}, "r²SCAN-D4 against ωB97M-V": {"on_each_member's_sign": {"agree": 10, "disagree": 0}, "on_each_pair's_order": {"agree": 43, "disagree": 0, "too_close_to_tell": 2}, "mean_difference": -0.009, "mean_absolute_difference_as_percent_of_the_mean_size": 0.3, "mean_absolute_difference_in_changes_between_members_as_percent_of_their_mean_size": 8.2}, "B2GP-PLYP-D3(BJ) against ωB97M-V": {"on_each_member's_sign": {"agree": 10, "disagree": 0}, "on_each_pair's_order": {"agree": 44, "disagree": 0, "too_close_to_tell": 1}, "mean_difference": 0.02, "mean_absolute_difference_as_percent_of_the_mean_size": 0.3, "mean_absolute_difference_in_changes_between_members_as_percent_of_their_mean_size": 6.0}, "CCSD(T) against ωB97M-V": {"on_each_member's_sign": {"agree": 10, "disagree": 0}, "on_each_pair's_order": {"agree": 43, "disagree": 0, "too_close_to_tell": 2}, "mean_difference": 0.134, "mean_absolute_difference_as_percent_of_the_mean_size": 1.1, "mean_absolute_difference_in_changes_between_members_as_percent_of_their_mean_size": 8.5}}}, {"quantity": "the threshold at 0 K of dissociative attachment, with the electron on what remains, in eV", "methods_and_checks": ["A threshold is the least energy that an electron has to bring for the parts at rest, with no barrier or resonance calculated, and a negative one means that the step gives out energy. Single points in PySCF, in a triple-zeta basis with diffuse functions (quadruple zeta for CCSD(T)), on ωB97X-D3(BJ) structures, with a shared spin–orbit shift and, unless the value is vertical, zero-point energy. A member may never have been made. Each ion has the lowest form that any start reached. Other isomers weren't searched for, and may lie lower. Thresholds of attachment aren't checked against measurements."], "members": [{"member": "e⁻ + TiCl(OH)2 → TiCl(OH)⁻ + OH", "note": "In the reference determinant of B2GP-PLYP-D3(BJ), TiCl(OH)⁻ is a mixture of spins (⟨S²⟩ is 1.08, against 0.75 for a pure doublet), which makes B2GP-PLYP-D3(BJ) less sure.", "ωB97M-V": 4.07, "PBE0-D3(BJ)": 4.24, "r²SCAN-D4": 4.39, "B2GP-PLYP-D3(BJ)": 4.32, "CCSD(T)": 4.29}, {"member": "e⁻ + ZrCl(OH)2 → ZrCl(OH)⁻ + OH", "ωB97M-V": 4.63, "PBE0-D3(BJ)": 4.69, "r²SCAN-D4": 4.73, "B2GP-PLYP-D3(BJ)": 4.7, "CCSD(T)": 4.62}, {"member": "e⁻ + HfCl(OH)2 → HfCl(OH)⁻ + OH", "ωB97M-V": 4.75, "PBE0-D3(BJ)": 4.78, "r²SCAN-D4": 4.96, "B2GP-PLYP-D3(BJ)": 4.82, "CCSD(T)": 4.73}, {"member": "e⁻ + BCl(OH)2 → BCl(OH)⁻ (as loosely held pieces) + OH", "note": "BCl(OH)⁻ has 1 stretched or broken B–Cl bond (3.95 Å). Without the long bond, its pieces are BOH (Hirshfeld charge -0.41) and Cl (Hirshfeld charge -0.59). So this value isn't comparable with an intact ion's.", "ωB97M-V": 4.26, "PBE0-D3(BJ)": 4.37, "r²SCAN-D4": 4.31, "B2GP-PLYP-D3(BJ)": 4.32, "CCSD(T)": 4.26}, {"member": "e⁻ + AlCl(OH)2 → AlCl(OH)⁻ + OH", "ωB97M-V": 3.46, "PBE0-D3(BJ)": 3.37, "r²SCAN-D4": 3.53, "B2GP-PLYP-D3(BJ)": 3.58, "CCSD(T)": 3.55}, {"member": "e⁻ + GaCl(OH)2 → GaCl(OH)⁻ + OH", "ωB97M-V": 1.52, "PBE0-D3(BJ)": 1.55, "r²SCAN-D4": 1.57, "B2GP-PLYP-D3(BJ)": 1.66, "CCSD(T)": 1.69}, {"member": "e⁻ + InCl(OH)2 → InCl(OH)⁻ + OH", "ωB97M-V": 0.56, "PBE0-D3(BJ)": 0.51, "r²SCAN-D4": 0.53, "B2GP-PLYP-D3(BJ)": 0.5, "CCSD(T)": 0.59}, {"member": "e⁻ + SiCl(OH)2 → SiCl(OH)⁻ + OH", "ωB97M-V": 2.93, "PBE0-D3(BJ)": 2.93, "r²SCAN-D4": 3.05, "B2GP-PLYP-D3(BJ)": 3.05, "CCSD(T)": 3.02}, {"member": "e⁻ + GeCl(OH)2 → GeCl(OH)⁻ + OH", "ωB97M-V": 1.26, "PBE0-D3(BJ)": 1.27, "r²SCAN-D4": 1.34, "B2GP-PLYP-D3(BJ)": 1.34, "CCSD(T)": 1.34}, {"member": "e⁻ + SnCl(OH)2 → SnCl(OH)⁻ + OH", "ωB97M-V": 0.69, "PBE0-D3(BJ)": 0.67, "r²SCAN-D4": 0.75, "B2GP-PLYP-D3(BJ)": 0.67, "CCSD(T)": 0.71}], "agreement": {"margin": 0.05, "all methods": {"on_each_member's_sign": {"agree": 10, "disagree": 0}, "on_each_pair's_order": {"agree": 44, "disagree": 1}}, "PBE0-D3(BJ) against ωB97M-V": {"on_each_member's_sign": {"agree": 10, "disagree": 0}, "on_each_pair's_order": {"agree": 45, "disagree": 0}, "mean_difference": 0.025, "mean_absolute_difference_as_percent_of_the_mean_size": 2.0, "mean_absolute_difference_in_changes_between_members_as_percent_of_their_mean_size": 4.5}, "r²SCAN-D4 against ωB97M-V": {"on_each_member's_sign": {"agree": 10, "disagree": 0}, "on_each_pair's_order": {"agree": 44, "disagree": 1}, "mean_difference": 0.103, "mean_absolute_difference_as_percent_of_the_mean_size": 3.9, "mean_absolute_difference_in_changes_between_members_as_percent_of_their_mean_size": 5.4}, "B2GP-PLYP-D3(BJ) against ωB97M-V": {"on_each_member's_sign": {"agree": 10, "disagree": 0}, "on_each_pair's_order": {"agree": 44, "disagree": 0, "too_close_to_tell": 1}, "mean_difference": 0.083, "mean_absolute_difference_as_percent_of_the_mean_size": 3.5, "mean_absolute_difference_in_changes_between_members_as_percent_of_their_mean_size": 4.9}, "CCSD(T) against ωB97M-V": {"on_each_member's_sign": {"agree": 10, "disagree": 0}, "on_each_pair's_order": {"agree": 44, "disagree": 0, "too_close_to_tell": 1}, "mean_difference": 0.067, "mean_absolute_difference_as_percent_of_the_mean_size": 2.6, "mean_absolute_difference_in_changes_between_members_as_percent_of_their_mean_size": 4.7}}}]}